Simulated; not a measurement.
{"formula": "CsNaCdS2", "space_group": "I-4m2", "property": "effective masses", "method": {"name": "r²SCAN+rVV10 without spin–orbit coupling or phonons, as the bare bands' conductivity masses, averaged over each edge's carriers at 300 K", "program": "The DFT code and BoltzTraP2 26.3.1", "known_error": "In our tests against HSE06 with spin–orbit coupling, r²SCAN's mean masses were 8% off for the electrons of 12 semiconductors and 13% off for the holes of nine, which were mostly too light."}, "notes": ["A carrier's mass is the harmonic mean over directions.", "The distance to the next band is the least at one k-point, among the states within 0.1 eV of the edge.", "The remaining notes are on the crystal's structure and ground state.", "The gap in r²SCAN+rVV10 is typically 20 to 30% too narrow, by our tests."], "structure": {"cell": {"a": 4.395, "c": 14.125}, "sites": [["Cs", "2a", 0, 0, 0], ["Na", "2c", 0, 0.5, 0.25], ["Cd", "2d", 0, 0.5, 0.75], ["S", "4e", 0, 0, 0.3529]], "relaxed_in": "r²SCAN+rVV10", "starting_structure": "a calculated one from the Open Quantum Materials Database"}, "values": {"electron_mass_mₑ": 0.29, "electron_masses_by_direction_mₑ": {"in the ab plane": 0.28, "along c": 0.32}, "electron_density_of_states_mass_mₑ": 0.28, "effective_density_of_conduction_states_at_300_K_per_cm3": 3.7e+18, "conduction_bottom_at": "Γ", "distance_to_the_next_conduction_band_eV": 1.67, "hole_mass_mₑ": 1.4, "hole_masses_by_direction_mₑ": {"in the ab plane": 3.6, "along c": 0.66}, "hole_density_of_states_mass_mₑ": 1.9, "effective_density_of_valence_states_at_300_K_per_cm3": 6.5e+19, "valence_top_at": "Γ", "distance_to_the_next_valence_band_eV": 0.09}, "ground_state": {"method": "r²SCAN+rVV10", "program": "dft", "energy_above_hull_meV_per_atom": 2, "magnetic_order": "none"}, "run_times": {"this_property": ["r²SCAN+rVV10 single point with band energies, 4 runs (5 atoms, 64 k-points): from 8 s (bands at 46 k-points) to 21 s (bands at 141 k-points) on 4 vCPUs (Intel Xeon), summing to 57 s.", "r²SCAN+rVV10 single point with band energies, 2 runs (5 atoms, 64 k-points, bands at 320 k-points): 12 to 14 s each on 16 vCPUs (Intel Xeon).", "BoltzTraP2, band interpolation and Boltzmann transport (5 atoms, 4 bands, 322 irreducible k-points): 15 s on 4 vCPUs (AMD EPYC).", "Together these used 12 vCPU-minutes."]}}